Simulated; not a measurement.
{"material": "amorphous Ge₈As₇Se₇₈S₇", "family": "selector and phase-change alloys", "design": {"base": "Se", "second": "S", "second_percent": 7, "third": "Ge", "third_percent": 8, "fourth": "As", "fourth_percent": 7}, "nominal_atomic_percent": {"As": 7.0, "Ge": 8.0, "S": 7.0, "Se": 78.0}, "method": "One cell of this glass, which learned potentials quenched from the melt and DFT then relaxed. One cell's values scatter about the glass's. The melts were cooled under a load, which was chosen to bring six trial glasses near their measured densities. So fast a quench leaves more disorder than a real glass has, and the composition may really crystallise or unmix. VASP then calculated the cells in r²SCAN+rVV10 at one k-point, without spin. A cell counts as relaxed if no force is over 0.15 eV/Å. A learned potential proposes how the ions follow a strain or a field, and directions in which it slides are pinned. That can leave one cell's modulus a fifth too high. The moduli are Voigt's averages, an upper bound. Neighbours are counted within 0.4 Å of the sum of their covalent radii but not across four-membered rings, and their means are over the atoms. The mean bond length averages each kind of bond's median. The formation energy is from the elements' crystals and molecules, whose runs had their own cutoff and k-meshes, with no correction. The electrons' responses are plain r²SCAN's. The spectrum is of independent electrons on a finer mesh, with the empty bands raised by HSE06's shift. Tauc's line is fitted where α is 100,000 to 400,000 per cm. The index is at 1550 nm, from that spectrum alone. The index leaves out the defects' absorption, below the Tauc gap or under 0.25 eV in r²SCAN. A nearly gapless cell's index can be a fifth from the others'.", "check_against_measurements": {"summary": "Against measurements on chalcogenide films and glasses, this method's mean error, and its root-mean-square error in a change, were: density 3% low and 4% (32 cases, and 1 with no value); Young's modulus 14% low and 20% (32 cases); index 7% high and 11% (18 cases); dielectric constant κ 4% high and 24% (8 cases, and 2 with no value); Tauc gap 22% low and 29% (27 cases). Over amorphous materials of all sorts, they were 1% high and 2% for 50 bond lengths, and 1% high and 13% for 53 coordination numbers. Between like materials the Tauc gap did no better than predicting no change. There were too few cases to judge dielectric constant κ. No formation energy or thermal conductivity was compared.", "properties": {"density": {"bar": "met", "least_change_taken_as_resolved": "10%"}, "Young's modulus": {"bar": "missed, with an error in a change of 20%, against a bar of 13% and 44% for predicting no change", "least_change_taken_as_resolved": "22%"}, "refractive index": {"bar": "missed, with an error in a change of 11%, against a bar of 3.5% and 22% for predicting no change", "least_change_taken_as_resolved": "13%"}, "mean bond length": {"bar": "missed, with an error in a change of 2.7% among films, against a bar of 2% and 22% for predicting no change", "least_change_taken_as_resolved": "4%"}, "mean coordination number": {"bar": "missed, with an error in a change of 13% (15% among films), against a bar of 10% and 69% for predicting no change", "least_change_taken_as_resolved": "17%"}}, "failed": {"Tauc gap, between like materials": "an error in a change of 29%, against a bar of 9% and 24% for predicting no change"}}, "atoms_in_the_cell": {"As": 8, "Ge": 8, "S": 7, "Se": 79}, "density_g_per_cm3": 4.094, "youngs_modulus_gpa": 12.338, "mean_coordination": 2.235, "mean_bond_length_angstrom": 2.366, "formation_energy_ev_per_atom": -0.007, "static_dielectric_constant": 8.598, "refractive_index": 2.612, "tauc_gap_ev": 1.42, "bulk_modulus_gpa": 10.473, "shear_modulus_gpa": 4.732, "electronic_dielectric_constant": 6.728, "hse06_gap_between_levels_at_gamma_ev": 1.753, "failures": [], "structure_from_the_learned_potential": {"cubic_cell_side_angstrom": 14.527, "positions_angstrom": {"As": [[13.167, 3.185, 6.175], [13.469, 11.034, 5.485], [14.091, 6.538, 8.437], [3.294, 6.117, 14.275], [7.903, 6.781, 13.627], [3.125, 5.16, 9.506], [6.324, 13.642, 5.799], [8.494, 13.524, 2.27]], "Ge": [[5.361, 12.624, 1.168], [8.458, 3.648, 14.053], [11.597, 8.615, 6.633], [11.247, 7.798, 0.271], [12.991, 6.713, 11.964], [1.357, 12.299, 3.721], [13.62, 14.459, 5.202], [3.583, 9.416, 8.111]], "S": [[7.919, 1.77, 12.894], [13.503, 9.627, 7.23], [5.339, 2.453, 3.667], [12.224, 1.63, 4.834], [11.715, 0.568, 1.547], [14.075, 13.522, 3.235], [1.143, 11.467, 5.774]], "Se": [[1.321, 10.642, 1.998], [2.09, 7.093, 12.407], [9.755, 1.367, 11.777], [6.618, 0.09, 1.24], [12.472, 12.969, 6.611], [3.558, 13.039, 14.175], [9.482, 3.326, 1.642], [3.201, 6.239, 6.438], [6.112, 2.78, 5.712], [11.315, 8.279, 12.487], [4.929, 7.857, 0.158], [12.296, 5.728, 0.724], [8.465, 4.893, 8.551], [9.51, 5.202, 12.651], [9.017, 7.732, 1.055], [12.133, 4.732, 10.988], [5.192, 0.234, 11.301], [8.785, 1.684, 9.516], [4.084, 9.743, 13.421], [11.608, 2.646, 0.838], [13.796, 12.451, 14.446], [1.829, 9.21, 13.499], [8.855, 8.392, 9.929], [14.241, 6.284, 13.953], [0.236, 0.464, 8.376], [5.077, 3.819, 9.202], [1.139, 0.635, 6.153], [6.317, 12.072, 7.61], [9.709, 9.922, 3.871], [9.95, 10.283, 7.051], [8.724, 13.623, 5.711], [0.375, 1.7, 12.228], [8.831, 10.57, 12.308], [11.321, 8.219, 4.316], [14.22, 7.958, 10.355], [5.124, 7.863, 9.019], [6.235, 8.419, 3.228], [0.184, 2.574, 14.379], [14.029, 6.654, 4.905], [7.77, 12.232, 13.427], [11.691, 6.638, 7.948], [8.477, 6.75, 7.0], [13.967, 12.547, 12.114], [7.119, 9.651, 10.856], [2.059, 3.633, 7.969], [4.082, 0.647, 13.361], [12.931, 4.695, 4.258], [3.607, 13.72, 9.985], [7.56, 9.487, 4.788], [3.561, 3.711, 3.213], [2.069, 8.311, 6.644], [5.49, 0.99, 7.113], [4.4, 4.469, 12.838], [12.699, 9.274, 1.387], [11.849, 11.367, 0.649], [8.942, 0.643, 3.94], [4.715, 11.792, 3.278], [10.357, 10.088, 9.343], [1.716, 1.166, 1.094], [2.264, 10.379, 9.832], [2.365, 4.174, 11.636], [10.337, 1.414, 7.866], [10.149, 14.026, 0.461], [6.81, 5.103, 10.171], [4.042, 11.467, 10.846], [14.016, 4.412, 9.584], [2.308, 8.746, 3.074], [4.589, 10.844, 6.514], [13.14, 0.187, 11.709], [0.886, 6.972, 2.858], [1.674, 2.285, 3.136], [11.062, 3.676, 7.336], [6.865, 10.872, 0.65], [5.455, 6.911, 6.824], [3.327, 13.63, 3.753], [8.364, 5.756, 4.835], [6.652, 5.015, 0.256], [6.219, 6.115, 4.067], [2.025, 1.596, 9.312]]}}, "structure_relaxed_by_dft": {"cubic_cell_side_angstrom": 14.582, "positions_angstrom": {"As": [[13.185, 3.087, 6.103], [13.562, 11.061, 5.697], [14.035, 6.546, 8.583], [3.445, 6.134, 14.371], [7.868, 6.81, 13.886], [3.346, 4.971, 9.554], [6.319, 13.83, 5.39], [8.788, 13.112, 2.195]], "Ge": [[5.622, 12.678, 1.137], [8.388, 3.639, 14.243], [11.643, 8.757, 7.052], [11.292, 7.621, 0.359], [13.043, 6.694, 12.089], [1.456, 12.034, 3.772], [13.914, 14.47, 5.056], [3.572, 9.651, 8.074]], "S": [[8.033, 1.697, 13.107], [13.581, 9.795, 7.553], [5.156, 2.549, 3.082], [12.751, 1.66, 4.37], [11.706, 0.364, 1.29], [14.225, 13.249, 3.215], [1.205, 11.422, 5.906]], "Se": [[1.29, 10.367, 2.069], [2.158, 7.044, 12.507], [9.75, 1.699, 11.763], [6.886, 14.567, 1.781], [12.717, 13.178, 6.644], [3.696, 13.278, 14.402], [9.535, 3.225, 1.695], [3.198, 6.359, 6.445], [6.453, 2.799, 4.846], [11.317, 8.218, 12.643], [4.938, 7.998, 0.248], [12.334, 5.516, 0.698], [8.613, 5.054, 8.818], [9.406, 5.203, 12.828], [9.099, 7.72, 1.221], [12.115, 4.732, 11.108], [5.08, 0.563, 11.488], [8.707, 1.654, 9.486], [4.145, 9.784, 13.412], [11.506, 2.452, 0.634], [13.806, 12.156, 14.502], [1.895, 9.181, 13.468], [8.722, 8.836, 10.542], [14.299, 6.175, 14.065], [0.45, 0.354, 8.182], [5.259, 3.562, 9.172], [1.407, 0.62, 5.97], [6.094, 12.532, 7.405], [9.828, 10.03, 4.243], [10.022, 10.436, 7.563], [8.688, 13.349, 5.579], [0.353, 1.516, 12.327], [8.012, 12.3, 11.022], [11.37, 8.337, 4.713], [14.363, 7.93, 10.528], [4.881, 8.017, 9.209], [6.399, 8.432, 3.538], [0.256, 2.625, 14.364], [14.411, 6.498, 5.219], [6.522, 12.806, 12.703], [11.638, 6.765, 8.319], [8.44, 7.013, 7.455], [13.688, 12.517, 12.199], [6.961, 10.368, 10.109], [1.987, 3.741, 7.99], [4.048, 0.873, 13.624], [12.617, 5.049, 4.783], [3.573, 14.004, 10.145], [7.65, 9.549, 5.121], [3.459, 3.966, 3.076], [2.312, 8.55, 6.333], [5.81, 1.311, 6.562], [4.504, 4.464, 12.905], [12.748, 9.036, 1.533], [11.868, 11.124, 0.828], [9.835, 14.497, 3.854], [4.832, 11.486, 3.035], [10.506, 10.199, 9.851], [1.53, 1.241, 1.311], [2.169, 10.842, 9.58], [2.516, 4.004, 11.649], [10.37, 1.243, 7.996], [10.208, 13.713, 0.27], [6.837, 4.911, 10.306], [3.922, 11.672, 10.895], [13.966, 4.392, 9.676], [2.311, 8.357, 2.877], [4.833, 10.771, 6.391], [12.996, 0.18, 12.017], [0.778, 6.666, 2.926], [1.542, 2.546, 3.212], [10.95, 3.391, 6.995], [7.116, 11.245, 14.526], [5.402, 6.926, 7.13], [3.487, 13.279, 3.797], [8.57, 6.04, 5.279], [6.635, 5.062, 0.487], [6.44, 6.127, 4.403], [1.933, 1.714, 9.346]]}}, "run_times": ["melt and quench on a learned NEP in LAMMPS, and an anneal on PET-MAD-S 1.6, 6 runs (97 to 103 atoms): 740 to 1,016 s each on 4 vCPUs (AMD EPYC).", "r²SCAN+rVV10 relaxation in VASP, 6 runs (97 to 103 atoms): 473 to 5,413 s each on 16 vCPUs (AMD EPYC, Intel Xeon).", "r²SCAN response to a field in VASP, with no result: 222 s on 16 vCPUs (AMD EPYC).", "r²SCAN+rVV10 elastic constants in VASP, 5 runs (97 to 103 atoms): 658 to 1,374 s each on 16 vCPUs (AMD EPYC).", "HSE06 levels in VASP, 4 runs (97 to 103 atoms): 169 to 237 s each on 16 vCPUs (AMD EPYC, Intel Xeon).", "r²SCAN optical spectrum in VASP, 4 runs (97 to 103 atoms): 422 to 733 s each on 16 vCPUs (AMD EPYC, Intel Xeon).", "r²SCAN response to a field in VASP, 3 runs (97 to 103 atoms): 1,691 to 2,890 s each on 16 vCPUs (AMD EPYC, Intel Xeon).", "r²SCAN+rVV10 force constants in VASP, 3 runs (97 to 103 atoms): 770 to 1,030 s each on 16 vCPUs (AMD EPYC, Intel Xeon).", "r²SCAN+rVV10 elastic constants in VASP, with no result: 1,188 s on 16 vCPUs (AMD EPYC)."]}